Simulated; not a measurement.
{"formula": "ZrCoSb", "space_group": "F-43m", "property": "relaxed structure and ground state", "method": {"name": "OFR2", "program": "VASP 6.6.1", "in_general": "The crystal is relaxed with density functional theory in VASP, a plane-wave PAW code, using OFR2, a meta-GGA functional that takes the density's Laplacian in place of the orbitals' kinetic energy, with spin. DFT starts from a learned potential's guess (PET-MAD or PET-OMat) where that lies near the starting structure, and from the starting structure too where the guess goes far. A few collinear magnetic orders are tried wherever a moment survives, and the relaxation keeps the starting symmetry unless such an order lowers it. All this is at 0 K, for perfectly ordered crystals, without zero-point energy, spin–orbit coupling, a Hubbard U or long-range dispersion forces. VASP gives the energies, forces and stresses, and our own optimiser moves the atoms and the cell, with the stress corrected for the finite cutoff. In our tests 14 of 17 magnets with up to four atoms gave a result, for 4 to 38 core-hours each, and most larger ones hadn't after three hours on 16 CPUs. Its stress missed its energy's slope by enough to move the volumes of elemental H, Mn and Fe by 4 to 5%, and its forces on Zr were noisy by up to 0.08 eV/Å. Two elements that it doesn't take here converged in it to energies that seem too low by over 0.1 eV per atom, and a compound could do the same.", "caveats": ["In our tests this functional took one or more elements, which it isn't run on, to energies that seem too low by over 0.1 eV per atom. A compound could do the same."]}, "values": {"volume_Å3_per_atom": 18.39, "density_g_per_cm3": 8.18, "formation_energy_eV_per_atom": -0.814, "band_gap_eV": 1.16, "least_direct_gap_eV": 1.88, "magnetic_order": "none"}, "structure": {"cell": {"a": 6.043}, "sites": [["Zr", "4a", 0, 0, 0], ["Co", "4c", 0.25, 0.25, 0.25], ["Sb", "4b", 0.5, 0.5, 0.5]], "relaxed_in": "OFR2", "starting_structure": "a calculated one from the Open Quantum Materials Database", "before_relaxation": {"space_group": "F-43m", "cell": {"a": 6.069}, "sites": [["Zr", "4a", 0, 0, 0], ["Co", "4c", 0.25, 0.25, 0.25], ["Sb", "4b", 0.5, 0.5, 0.5]]}}, "notes_on_the_results": {"notes": ["Relaxed ZrCoSb: space group F-43m, 3 atoms in the primitive cell, 18.39 Å³ per atom, 8.18 g/cm³", "Neighbours: Zr has 4 Co at 2.62 Å and 6 Sb at 3.02 Å. Co has 4 Sb at 2.62 Å and 4 Zr at 2.62 Å. Sb has 4 Co at 2.62 Å and 6 Zr at 3.02 Å.", "Formation energy: −0.814 eV per atom, from hcp Zr (space group P6_3/mmc), ferromagnetic hcp Co (space group P6_3/mmc) and rhombohedral Sb (space group R-3m).", "Magnetism: no moments survive from a start with parallel spins.", "Band gap (OFR2): 1.16 eV, indirect, from L to X. The least direct gap is 1.88 eV, at a point near k = (0.99, 0.12, 0). Here k is in the reciprocal axes of the conventional cell."]}, "run_times": {"this_calculation": ["The learned potential PET-OMat, first guess at the structure, which DFT may not use (3 atoms): 7 s on 4 vCPUs (Intel Xeon).", "VASP, OFR2 single point, 2 runs (3 atoms): 8.4 min (7×7×7 k-mesh) and 15 min (5×5×5 k-mesh, spin-polarised, light settings) on 4 vCPUs.", "The learned potential PET-OMat, finite-difference Hessian to precondition DFT's relaxation (3 atoms): 8 s on 4 vCPUs (Intel Xeon).", "VASP, OFR2 relaxation (3 atoms, 5×5×5 k-mesh, 3 steps): 8.4 min on 4 vCPUs (Intel Xeon).", "VASP, OFR2 single point with band energies (3 atoms, 6×6×6 k-mesh, bands at 108 k-points): 7.9 min on 4 vCPUs (Intel Xeon).", "Together these used 2.7 vCPU-hours."]}}